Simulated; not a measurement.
{"formula": "Sc6P5Cl", "space_group": "C2/m", "property": "plasma frequency and Fermi velocity", "method": {"name": "r²SCAN", "program": "The DFT code and BoltzTraP2 26.3.1", "known_error": "In our tests on 28 metals, its plasma frequencies missed the measured ones by 13% in the median and were mostly too high, most of all in the magnets Fe and FeSn, at 1.7 and 2.6 times the measured."}, "notes": ["BoltzTraP2 interpolated the bands from 654 irreducible k-points. The sums over the Fermi surface are at 300 K, without spin–orbit coupling. The plasma frequency is Drude's, unscreened. All electrons are taken to have one mean free path λ, which isn't calculated. Correlations that make electrons heavier are left out."], "structure": {"cell": {"a": 6.528, "b": 11.286, "c": 6.514, "beta": 109.48}, "sites": [["Sc", "4i", 0.2351, 0, 0.759], ["Sc", "8j", 0.2369, 0.176, 0.2402], ["P", "2a", 0, 0, 0], ["P", "4g", 0, 0.339, 0], ["P", "4h", 0, 0.1674, 0.5], ["Cl", "2d", 0, 0.5, 0.5]], "relaxed_in": "r²SCAN", "starting_structure": "a calculated one from the Alexandria database"}, "values": {"plasma_frequency_eV": 3.72, "rms_fermi_velocity_1e5_m_per_s": 5.76, "resistivity_times_mean_free_path_1e-16_ohm_m2": 21.0, "lowest_plasma_frequency_eV": 3.5, "highest_plasma_frequency_eV": 3.88, "resistivity_times_mean_free_path_along_best_axis_1e-16_ohm_m2": 19.1, "resistivity_times_mean_free_path_along_worst_axis_1e-16_ohm_m2": 23.5}, "ground_state": {"method": "r²SCAN", "program": "dft", "energy_above_hull_meV_per_atom": 0, "magnetic_order": "none"}, "notes_on_the_results": {"notes": ["The plasma frequency is 3.88 eV along b, 3.77 along [10−1] and 3.50 along [101], with a root mean square of 3.72. On their own k-mesh, these sums have 0.30 states per eV and atom at the Fermi level.", "The resistivity times λ is 19.1 × 10⁻¹⁶ Ω m² along b, 20.9 at 4° from [10−1] and 23.5 at 5° from [101], with a harmonic mean of 21.0."]}, "run_times": {"this_property": ["r²SCAN single point with band energies, 5 runs (12 atoms, 6×6×6 k-mesh): from 13 s (bands at 282 k-points) to 31 s (bands at 654 k-points) on 16 vCPUs (Intel Xeon), summing to 98 s.", "BoltzTraP2, band interpolation and Boltzmann transport, 3 runs (12 atoms, 3 bands): from 3 s (94 irreducible k-points) to 3 s (654 irreducible k-points) on 4 vCPUs (AMD EPYC), summing to 9 s.", "Together these used 27 vCPU-minutes."]}}